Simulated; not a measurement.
{"series": "C as an interstitial at the grain boundaries of CoAl (CsCl type)", "what_changes": "the boundary", "about": "These values are gathered from the members' own records, and the series may have further members that aren't given here. A pair of members is compared in the methods that have both. The methods disagree on it if two put it in opposite orders, each by more than any stated margin, and it's otherwise too close to tell if one is within that margin. Signs are counted likewise. A percentage is null where the mean size is within the margin. Agreement between methods doesn't show that they're right.", "quantities": [{"quantity": "segregation energy, in eV: the guest's lowest form at the boundary less its lowest in the bulk, so negative where it's bound", "methods_and_checks": ["A guest is kept to its named sort of site, in the bulk too, though it may prefer another. In our tests on 6 cases in conducting compounds, twice the area moved the lowest segregation energy by 0.03 eV on average (3% of the mean size, and at most 0.05 eV), and the change in the work of separation by 0.02 eV on average (2% of the mean size, and at most 0.03 eV). Harder searches on other potentials found a form over 0.05 eV lower, in the bulk or at the boundary, in 1 of 20 random cases, and on the faces in 1 of 20. The wider cells were of NiAl, RuAl and TiN, the searches were in those, ZrN and TaN, and neither had a silicide or an antisite. An added guest in a conducting compound has many forms. Too few measurements could be compared to pass or fail our segregation energies in conducting compounds. Against the only one, a loosely measured free energy in NiAl, r²SCAN bound the guest too strongly, by 438% of the measured size."], "members": [{"member": "Σ3 (112)[1-10] symmetric tilt boundary"}, {"member": "Σ5 (310)[001] symmetric tilt boundary"}, {"member": "Σ9 (221)[1-10] symmetric tilt boundary"}]}, {"quantity": "change in the ideal work of separation, in eV for each guest, when the boundary is parted into two free faces, with the guest in its lowest form on or just under either face", "methods_and_checks": ["A guest is kept to its named sort of site, in the bulk too, though it may prefer another. In our tests on 6 cases in conducting compounds, twice the area moved the lowest segregation energy by 0.03 eV on average (3% of the mean size, and at most 0.05 eV), and the change in the work of separation by 0.02 eV on average (2% of the mean size, and at most 0.03 eV). Harder searches on other potentials found a form over 0.05 eV lower, in the bulk or at the boundary, in 1 of 20 random cases, and on the faces in 1 of 20. The wider cells were of NiAl, RuAl and TiN, the searches were in those, ZrN and TaN, and neither had a silicide or an antisite. An added guest in a conducting compound has many forms. Too few measurements could be compared to pass or fail our changes to cohesion in conducting compounds. r²SCAN had the right sign for 0 of 2 guests that mechanical tests find to strengthen NiAl's boundaries, or for 2 of 2 with the guest left where the cut finds it. No other compound was checked."], "members": [{"member": "Σ3 (112)[1-10] symmetric tilt boundary"}, {"member": "Σ5 (310)[001] symmetric tilt boundary"}, {"member": "Σ9 (221)[1-10] symmetric tilt boundary"}]}]}